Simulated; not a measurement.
{"formula": "VNi2Rh6", "space_group": "C2/m", "property": "relaxed structure and formation energy", "method": {"name": "r²SCAN", "program": "dft", "known_error": "On magnetic metals in our tests, it missed measured formation enthalpies by 0.08 eV per atom and volumes by 2% on average. Its competing phases and elements may have used any of our builds. Put on one zero, their energies agreed within 0.13 meV per atom in nine of ten, but about one magnetic run in fifty ended in another state."}, "notes": ["A learned potential took the relaxation's first steps, and DFT finished it. No distortion of lower symmetry was looked for, except any that an order of spins or orbitals brings, so the crystal may be unstable against one.", "The hull is built from a list of measured and predicted phases of these elements, in the same method. Most of those were relaxed by a learned potential and then loosely by DFT, which in a few left the potential's cell as it was.", "In our tests the cohesive energies of 22 transition metals missed by 0.4 eV per atom on average, and a compound carries its elements' errors in proportion.", "The states at the Fermi level are averaged over about 0.1 eV.", "A label such as Rh1 counts that element's sites, in the structure's order.", "The formation energy is relative to bcc V, ferromagnetic fcc Ni and fcc Rh.", "Our list of phases has no other structure of this formula, so none was compared.", "r²SCAN can give a metal moments that are too large, or that the real one lacks, and can choose the wrong order."], "caution": "Some of these results are doubtful; see the notes after them.", "structure": {"cell": {"a": 8.263, "b": 3.761, "c": 7.854, "beta": 106.79}, "sites": [["V", "2a", 0, 0, 0], ["Ni", "4i", 0.331, 0, 0.7799], ["Rh", "4i", 0.0048, 0, 0.3245], ["Rh", "4i", 0.3346, 0, 0.4464], ["Rh", "4i", 0.3366, 0, 0.1088]], "relaxed_in": "r²SCAN", "before_relaxation": {"source": "a calculated one from the Alexandria database", "space_group": "C2/m", "cell": {"a": 8.376, "b": 3.792, "c": 7.952, "beta": 107.04}, "sites": [["V", "2a", 0, 0, 0], ["Ni", "4i", 0.3329, 0, 0.7813], ["Rh", "4i", 0.0045, 0, 0.3244], ["Rh", "4i", 0.3345, 0, 0.4462], ["Rh", "4i", 0.3359, 0, 0.1094]]}}, "values": {"formation_energy_eV_per_atom": -0.144, "energy_above_hull_meV_per_atom": 50, "cohesive_energy_eV_per_atom": 5.32, "band_gap_eV": 0.0, "states_at_fermi_level_per_eV_per_atom": 1.13, "unenhanced_sommerfeld_coefficient_mJ_per_K2_per_mol_of_atoms": 2.67, "density_g_per_cm3": 11.17, "volume_Å3_per_atom": 12.98, "magnetic_order": "ferrimagnetic", "kind_of_order_is_decided_in_this_method": false, "net_moment_μB_per_formula_unit": 2.05, "dimensions_of_bonding": 3, "is_polar": false, "nearest_neighbours_Å": {"V–Rh": 2.54, "Ni–Rh": 2.57, "Rh–Rh": 2.61}, "neighbours": {"V": "8 Rh (2 at 2.54, 4 at 2.60 and 2 at 2.66 Å) and 4 Ni at 2.66 Å [cuboctahedron]", "Ni": "10 Rh at 2.57 to 2.68 Å and 2 V at 2.66 Å [cuboctahedron]", "Rh1": "1 V at 2.54 Å, 3 Ni (2 at 2.59 and 1 at 2.66 Å) and 8 Rh at 2.61 to 2.78 Å [cuboctahedron]", "Rh2": "9 Rh at 2.61 to 2.69 Å and 3 Ni (1 at 2.63 and 2 at 2.68 Å) [cuboctahedron]", "Rh3": "4 Ni (1 at 2.57 and 3 at 2.63 Å), 3 V (2 at 2.60 and 1 at 2.66 Å) and 5 Rh (2 at 2.64 and 3 at 2.66 Å) [cuboctahedron]"}, "shortest_distances_of_other_pairs_Å": {"V–V": 3.76, "Ni–Ni": 3.76}, "lowest_mixture_of_other_formulas": [{"formula": "VRh5", "space_group": "Cmmm", "share_of_atoms": 0.667, "formation_energy_eV_per_atom": -0.291, "structure_is_from": "OQMD"}, {"formula": "Ni4Rh", "space_group": "I4/m", "share_of_atoms": 0.278, "formation_energy_eV_per_atom": -0.002, "structure_is_from": "Alexandria"}, {"formula": "Rh", "share_of_atoms": 0.056}], "energy_above_that_mixture_meV_per_atom": 50}, "notes_on_the_results": {"notes": ["The magnetic order is undecided, since the lowest states are too close to rank with confidence."]}, "run_times": {"relaxation_and_ground_state": ["The learned potential PET-OMat, first guess at the structure, which DFT may not use (9 atoms): 8 s on 4 vCPUs (AMD EPYC).", "r²SCAN single point (9 atoms, 72 k-points, spin-polarised): 39 s on 4 vCPUs (AMD EPYC).", "r²SCAN relaxation, 2 runs (spin-polarised, 5 steps): 21 s (9 atoms, 320 k-points) and 30 s (18 atoms, 160 k-points) on 16 vCPUs (AMD EPYC).", "r²SCAN single point (9 atoms, 288 k-points, light settings): 13 s on 4 vCPUs (AMD EPYC).", "r²SCAN single point, 54 runs (spin-polarised): from 8 s (9 atoms, 288 k-points, light settings) to 49 s (18 atoms, 144 k-points, light settings) on 16 vCPUs (AMD EPYC), summing to 19 min.", "r²SCAN single point with band energies (9 atoms, 960 k-points, bands at 546 k-points, spin-polarised): 49 s on 16 vCPUs (AMD EPYC).", "Together these used 5.6 vCPU-hours."]}}